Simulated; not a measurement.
{"formula": "Bi", "space_group": "R-3m", "property": "the elastic constants, and the bulk, shear and Young's moduli", "method": {"name": "small strains, starting from the crystal as relaxed in optB86b-vdW", "program": "VASP 6.6.1", "run_in": "optB86b-vdW", "as_run": ["VASP strained the relaxed crystal, in optB86b-vdW."], "in_general": "The cell is strained slightly along each independent direction, its atoms are relaxed, and the elastic constants are read from the stresses, in the ground state's own method and magnetic order. The moduli are Hill's means for a dense polycrystal at 0 K. They say how a perfect crystal gives at first, and nothing of when it yields or breaks. Our DFT code, VASP or ABINIT gives the forces and stresses, and our own scripts fit the constants to them. Outside our DFT code they also relax the atoms, and they correct VASP's stress for its cutoff."}, "notes": ["VASP strained the relaxed crystal, in optB86b-vdW."], "caution": "Some of these results are doubtful; see the notes after them.", "structure": {"cell": {"a": 4.563, "c": 11.765}, "sites": [["Bi", "6c", 0, 0, 0.2356]], "relaxed_in": "optB86b-vdW", "starting_structure": "a measured one from the Crystallography Open Database"}, "values": {"bulk_modulus_in_GPa": null, "shear_modulus_in_GPa": null, "Young's_modulus_in_GPa": null}, "notes_on_the_results": {"notes": ["Stiffness: no reliable result. The energy jumps in a strained cell, as it does where the electrons end in another state, so the stresses give no reliable elastic constants.", "A linear fit to the stresses all the same gives, in GPa, C₁₁ = 77.4, C₁₂ = 24.2, C₁₃ = 25.3, C₃₃ = 39.7, C₄₄ = 15.6, C₁₄ = −10.3 (atoms relaxed under strains of about 1%, x along a and y in the plane of a and b). Hill's mean of those gives a bulk modulus of 36.3 GPa and a shear modulus of 16.8 GPa. These numbers may be far off, and don't count as results."]}, "run_times": {"this_calculation": ["The learned potential PET-OMat, finite-difference Hessian to precondition DFT's relaxation, 4 runs (2 atoms): 10 to 11 s each on 4 vCPUs (Intel Xeon), summing to 43 s.", "VASP, optB86b-vdW relaxation in a fixed cell for the elastic constants, 4 runs (2 atoms, 18×18×18 k-mesh): from 4.5 min to 12 min (both of those: 3 steps) on 16 vCPUs, summing to 33 min.", "Together these used 8.7 vCPU-hours."]}}